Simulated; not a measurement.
{"formula": "LaHfO2N", "space_group": "I2_12_12_1", "property": "band gap under pressure", "method": {"name": "r²SCAN, from cells of slightly less and more volume with the shape and atoms relaxed, at 0 K", "program": "dft", "known_error": "In our tests of r²SCAN on nine mostly stiff crystals without moments, the gap's dE/d ln V was on average 1.0 eV from the measured one and its dE/dP 7 meV per GPa, though a soft crystal's error per GPa can be many times that."}, "notes": ["The slopes leave out spin–orbit coupling, which can change them.", "The remaining notes are on the crystal's structure and ground state.", "The gap in r²SCAN is typically 20 to 30% too narrow, by our tests."], "structure": {"cell": {"a": 5.856, "b": 5.864, "c": 8.102}, "sites": [["La", "4a", 0.2302, 0, 0.25], ["Hf", "4b", 0.25, 0.5156, 0], ["O", "4a", 0.6464, 0, 0.25], ["O", "4c", 0, 0.25, 0.055], ["N", "4c", 0, 0.25, 0.4389]], "relaxed_in": "r²SCAN", "starting_structure": "a guess, made by putting other elements into another crystal's structure, and relaxing or resizing it with learned potentials"}, "values": {"gap_slope_with_pressure_meV_per_GPa": 7.4, "gap_slope_with_log_volume_eV": -1.36, "least_direct_gap_slope_with_log_volume_eV": -1.54, "hydrostatic_bulk_modulus_GPa": 184}, "ground_state": {"method": "r²SCAN", "program": "dft", "energy_above_hull_meV_per_atom": 4, "band_gap_eV": 2.87, "band_gap_with_spin_orbit_eV": 2.86, "magnetic_order": "none"}, "notes_on_the_results": {"notes": ["With 2% less and more volume (steps of 0.02 in ln V), and the shape and atoms relaxed, the pressure changes by +3.83 and −3.52 GPa, which is a bulk modulus of 184 GPa. Each 1% of volume changes a by 0.23%, b by 0.38% and c by 0.39%.", "The r²SCAN gap changes by +28 meV when squeezed and by −27 meV when stretched, so dE/d ln V is −1.36 eV and dE/dP is 7.4 meV per GPa.", "The least direct gap changes by +31 meV when squeezed and by −31 meV when stretched, so its dE/d ln V is −1.54 eV and its dE/dP is 8.4 meV per GPa."]}, "run_times": {"this_property": ["r²SCAN relaxation in a fixed cell, 6 runs (10 atoms, 300 k-points): from 12 s (2 steps) to 36 s (5 steps) on 16 vCPUs (AMD EPYC), summing to 2.1 min.", "r²SCAN single point with band energies, 3 runs (10 atoms, 4×4×4 k-mesh, bands at 55 k-points): 15 to 17 s each on 4 vCPUs (AMD EPYC), summing to 48 s.", "Together these used 36 vCPU-minutes."]}}